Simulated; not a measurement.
{"formula": "InSb3Te6", "space_group": "P2_1/m", "property": "electric field gradients and quadrupole couplings", "method": {"name": "r²SCAN+rVV10", "program": "dft", "known_error": "In our tests on 74 crystals, 83 quadrupole couplings of various elements lay typically 10% from the measured ones, and within 25% four times in five, though small ones can be far off."}, "notes": ["The gradients are for atoms at rest. Vzz is the tensor's principal value of largest size. A coupling is the size of eQVzz/h, for the isotope's tabulated quadrupole moment Q (Stone, IAEA, INDC(NDS)-0833, 2021). A site's number counts its element's sites in the structure's order.", "Spin–orbit coupling is left out, which can move the gradients at and beside In, Sb and Te. In our tests it moved some heavy elements' by next to nothing, and Bi's in Bi₂Se₃ by over half.", "The remaining notes are on the crystal's structure and ground state.", "Without spin–orbit coupling, a narrow gap in r²SCAN+rVV10 of a compound of Sb, Te, Hg or Tl can be too wide as well as too narrow."], "caution": "The crystal's structure or ground state is in some doubt; see the notes after the results.", "values": {"sites": {"In": {"Vzz_1e21_V_per_m2": 5.06, "asymmetry": 0.17, "isotope": "115In", "quadrupole_coupling_size_MHz": 94.4, "highest_NQR_line_MHz": 15.7}, "Sb1": {"Vzz_1e21_V_per_m2": -8.51, "asymmetry": 0.13, "Vzz_axis": "at 27° to its shortest bond (to Te)", "isotope": "121Sb", "quadrupole_coupling_size_MHz": 112, "highest_NQR_line_MHz": 33.4}, "Sb2": {"Vzz_1e21_V_per_m2": -13.1, "asymmetry": 0.41, "Vzz_axis": "towards a neighbouring Te", "isotope": "121Sb", "quadrupole_coupling_size_MHz": 172, "highest_NQR_line_MHz": 50.1}, "Sb3": {"Vzz_1e21_V_per_m2": 5.93, "asymmetry": 0.67, "Vzz_axis": "along a (towards a neighbouring Te)", "isotope": "121Sb", "quadrupole_coupling_size_MHz": 77.8, "highest_NQR_line_MHz": 21.8}, "Te1": {"Vzz_1e21_V_per_m2": -29.0, "asymmetry": 0.45}, "Te2": {"Vzz_1e21_V_per_m2": 38.0, "asymmetry": 0.52}, "Te3": {"Vzz_1e21_V_per_m2": 32.1, "asymmetry": 0.35}, "Te4": {"Vzz_1e21_V_per_m2": -14.4, "asymmetry": 0.1}, "Te5": {"Vzz_1e21_V_per_m2": -10.0, "asymmetry": 0.75}, "Te6": {"Vzz_1e21_V_per_m2": -27.6, "asymmetry": 0.33}}}, "structure": {"cell": {"a": 12.768, "b": 4.25, "c": 14.131, "beta": 117.08}, "sites": [["In", "2e", 0.0472, 0.25, 0.4056], ["Sb", "2e", 0.2623, 0.25, 0.7664], ["Sb", "2e", 0.4471, 0.25, 0.3531], ["Sb", "2e", 0.9016, 0.25, 0.0655], ["Te", "2e", 0.1675, 0.25, 0.0917], ["Te", "2e", 0.4877, 0.25, 0.7661], ["Te", "2e", 0.6521, 0.25, 0.5494], ["Te", "2e", 0.6657, 0.25, 0.0717], ["Te", "2e", 0.8355, 0.25, 0.4263], ["Te", "2e", 0.9735, 0.25, 0.743]], "relaxed_in": "r²SCAN+rVV10", "starting_structure": "a calculated one from the Alexandria database"}, "ground_state": {"method": "r²SCAN+rVV10", "program": "dft", "energy_above_hull_meV_per_atom": 72, "magnetic_order": "none"}, "notes_on_the_results": {"notes": ["By Löwdin's projections, Sb1's p orbital along the axis of Vzz holds 0.97 electrons, and the two across it 0.90 each on average; Sb2's p orbital along the axis of Vzz holds 0.97 electrons, and the two across it 0.90 each on average; Sb3's p orbital along the axis of Vzz holds 0.90 electrons, and the two across it 0.92 each on average. These counts move charge from anions to cations, so they compare only between sites with like neighbours, and to about 0.03 electron. In our tests an imbalance of under 0.2 electron followed the gradient poorly.", "The remaining notes are on the crystal's structure and ground state.", "The ground state's band edges weren't searched for again with spin–orbit coupling, so its gap with that may be too wide."]}, "run_times": {"this_property": ["r²SCAN+rVV10 single point with electric field gradients (20 atoms, 70 k-points): 26 s on 16 vCPUs (AMD EPYC).", "r²SCAN+rVV10 single point (20 atoms, 70 k-points): 31 s on 16 vCPUs (AMD EPYC).", "Together these used 15 vCPU-minutes."]}}